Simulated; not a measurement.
{"formula": "NiMnTeS", "space_group": "R3m", "property": "Bader charges", "method": {"name": "r²SCAN+rVV10, with Bader's analysis of the density", "program": "our DFT code", "known_error": "In our tests on over 100 crystals, our DFT code's and VASP's mean charges of an element differed by 0.01 e in the median, and by about 0.3 e at most, in perchlorates, where our DFT code's match a calculation with all the electrons."}, "notes": ["A Bader charge is not an oxidation state: in a salt it's usually smaller, and in an alloy it also counts how the atoms share the space.", "Our own script averages the atoms' charges, and gives any maximum of the density on a bond between two like atoms of a non-metal or metalloid to those atoms.", "Electrons between the atoms, as in an electride, count as an atom's unless the density has a maximum there.", "The values leave out spin–orbit coupling.", "The remaining notes are on the crystal's structure and ground state.", "Without a U, r²SCAN+rVV10 can turn an insulating sulfide or selenide with moments into a metal, as r²SCAN did GaV₄S₈ in our tests, though most such metals had no gap in HSE06 either.", "r²SCAN+rVV10 can give a metal moments that are too large, or that the real one lacks, and can choose the wrong order."], "structure": {"cell": {"a": 3.881, "c": 18.917}, "sites": [["Ni", "3a", 0, 0, 0], ["Mn", "3a", 0, 0, 0.4025], ["Te", "3a", 0, 0, 0.6115], ["S", "3a", 0, 0, 0.117]], "relaxed_in": "r²SCAN+rVV10", "starting_structure": "a calculated one from the Alexandria database"}, "values": {"mean_charges_e": {"Ni": -0.09, "Mn": 1.11, "Te": -0.08, "S": -0.94}, "mean_basin_volumes_Å3": {"Ni": 13.0, "Mn": 12.0, "Te": 30.9, "S": 26.4}}, "ground_state": {"method": "r²SCAN+rVV10", "program": "our DFT code", "energy_above_hull_meV_per_atom": 126, "magnetic_order": "antiferromagnetic"}, "run_times": {"this_property": ["Our DFT code, r²SCAN+rVV10 single point with Bader charges (8 atoms, 1,568 k-points, spin-polarised): 49 s on 16 vCPUs (AMD EPYC)."]}}